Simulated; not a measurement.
{"material": "amorphous Hf₆₈Al₁₉Si₁₃ oxide", "family": "amorphous high-κ oxides", "design": {"base": "Hf", "second": "Al", "second_percent": 19, "third": "Si", "third_percent": 13, "fourth": null, "fourth_percent": 0, "nitrogen": 0}, "nominal_atomic_percent": {"Al": 6.54, "Hf": 23.41, "O": 65.58, "Si": 4.48}, "method": "One cell of this glass, which learned potentials quenched from the melt and DFT then relaxed. One cell's values scatter about the glass's. Springs kept the hot anions from pairing. So fast a quench leaves more disorder than a real glass has, and the composition may really crystallise or unmix. VASP then calculated the cells in r²SCAN+rVV10 at one k-point, without spin. A cell counts as relaxed if no force is over 0.15 eV/Å. A learned potential proposes how the ions follow a strain or a field, and directions in which it slides are pinned. That can leave one cell's modulus a fifth too high. The moduli are Voigt's averages, an upper bound. Neighbours are counted within 1.32 times the cation's usual distance to its three nearest anions, and their means are over the cations. The mean bond length averages each kind of bond's median. The formation energy is from the elements' crystals and molecules, whose runs had their own cutoff and k-meshes, with no correction. The electrons' responses are plain r²SCAN's. The spectrum is of independent electrons on a finer mesh, with the empty bands raised by HSE06's shift. Tauc's line is fitted where α is 30,000 to 200,000 per cm, and no gap is given where it ends well below the cells' lowest transitions. The index is at 633 nm, from ε∞ in a finite field, with that spectrum's dispersion.", "check_against_measurements": {"summary": "Against measurements on dense films and bulk glasses of oxides and oxynitrides, this method's mean error, and its root-mean-square error in a change, were: density 1% low and 5% (45 cases); Young's modulus 18% low and 21% (29 cases); index 1% high and 3% (34 cases); dielectric constant κ 3% low and 37% (76 cases); Tauc gap 13% low and 23% (31 cases, and 1 with no value). Over amorphous materials of all sorts, they were 1% high and 2% for 50 bond lengths, and 1% high and 13% for 53 coordination numbers. No formation energy or thermal conductivity was compared.", "properties": {"density": {"bar": "met", "least_change_taken_as_resolved": "12%"}, "Young's modulus": {"bar": "missed, with an error in a change of 21% (23% among films), against a bar of 11% and 64% for predicting no change", "least_change_taken_as_resolved": "26%"}, "refractive index": {"bar": "missed, with an error in a change of 4.1% among films, against a bar of 3.5% and 19% for predicting no change", "least_change_taken_as_resolved": "7%"}, "dielectric constant κ": {"bar": "missed, with an error in a change of 37% (45% among films), against a bar of 15% and 90% for predicting no change", "least_change_taken_as_resolved": "57%"}, "Tauc gap": {"bar": "missed, with an error in a change of 23%, against a bar of 9% and 39% for predicting no change", "least_change_taken_as_resolved": "26%"}, "mean bond length": {"bar": "missed, with an error in a change of 2.7% among films, against a bar of 2% and 22% for predicting no change", "least_change_taken_as_resolved": "4%"}, "mean coordination number": {"bar": "missed, with an error in a change of 13% (15% among films), against a bar of 10% and 69% for predicting no change", "least_change_taken_as_resolved": "17%"}}}, "atoms_in_the_cell": {"Al": 6, "Hf": 23, "O": 65, "Si": 5}, "density_g_per_cm3": 7.163, "youngs_modulus_gpa": 110.947, "mean_coordination": 5.324, "mean_bond_length_angstrom": 1.991, "formation_energy_ev_per_atom": -3.494, "static_dielectric_constant": 13.677, "refractive_index": 1.911, "tauc_gap_ev": 5.885, "bulk_modulus_gpa": 104.231, "shear_modulus_gpa": 41.943, "electronic_dielectric_constant": 3.564, "hse06_gap_between_levels_at_gamma_ev": 5.705, "failures": [], "structure_from_the_learned_potential": {"cubic_cell_side_angstrom": 10.812, "positions_angstrom": {"Al": [[3.929, 0.105, 10.565], [5.706, 8.567, 5.442], [10.235, 0.013, 0.256], [1.542, 6.485, 9.062], [9.218, 1.541, 5.402], [9.52, 1.582, 8.321]], "Hf": [[8.692, 7.104, 1.464], [2.446, 8.88, 5.749], [1.452, 6.001, 4.312], [1.589, 1.606, 5.344], [3.482, 1.876, 8.021], [10.651, 9.469, 3.896], [4.116, 8.597, 8.609], [6.502, 3.662, 6.208], [8.593, 6.678, 5.193], [6.309, 1.027, 8.825], [5.287, 5.728, 4.02], [10.71, 4.414, 6.671], [8.081, 9.505, 6.839], [6.802, 10.591, 1.474], [3.126, 5.282, 6.912], [5.128, 0.733, 5.013], [3.944, 9.331, 2.654], [1.305, 8.172, 1.234], [9.252, 1.942, 2.253], [8.251, 4.034, 9.574], [1.475, 10.514, 9.083], [2.145, 1.815, 1.556], [2.876, 5.602, 1.357]], "O": [[6.847, 10.129, 8.237], [10.368, 5.53, 4.929], [9.139, 0.565, 6.88], [7.197, 1.989, 2.246], [7.098, 7.768, 6.138], [5.166, 7.767, 3.961], [6.13, 4.515, 2.701], [5.666, 1.799, 6.993], [6.49, 10.179, 5.538], [3.411, 5.291, 3.306], [5.619, 10.733, 3.091], [9.265, 8.814, 5.184], [3.0, 9.365, 10.187], [3.437, 0.207, 1.491], [1.74, 6.552, 10.764], [3.162, 6.805, 8.379], [0.517, 9.529, 10.711], [4.747, 2.698, 1.461], [9.404, 6.027, 7.136], [7.11, 4.162, 7.95], [0.139, 7.423, 8.845], [8.04, 1.861, 9.248], [9.818, 3.32, 8.178], [4.424, 8.62, 6.638], [1.803, 9.378, 2.767], [0.86, 7.947, 4.784], [9.988, 5.658, 1.151], [6.676, 3.835, 10.76], [2.077, 9.245, 7.656], [1.089, 10.506, 5.216], [1.236, 5.15, 7.961], [5.385, 2.511, 4.135], [10.188, 8.537, 2.097], [8.214, 6.987, 3.296], [1.426, 3.888, 1.14], [9.584, 0.668, 3.871], [1.584, 1.251, 7.63], [1.188, 6.414, 2.43], [3.743, 10.011, 4.613], [5.622, 7.945, 9.676], [10.268, 3.54, 2.826], [0.297, 1.09, 1.418], [2.127, 1.937, 3.468], [9.586, 3.228, 0.441], [6.789, 6.585, 0.927], [4.105, 4.744, 0.054], [3.583, 3.77, 7.989], [10.642, 2.539, 5.716], [2.854, 6.851, 5.542], [8.78, 6.005, 9.647], [4.273, 0.011, 8.672], [2.491, 1.2, 10.147], [5.458, 8.962, 1.299], [8.737, 0.316, 1.064], [4.782, 4.843, 5.77], [7.734, 8.842, 0.538], [7.141, 5.293, 5.098], [3.334, 7.608, 1.668], [3.469, 1.51, 5.971], [8.747, 8.348, 8.242], [5.758, 0.334, 10.757], [1.783, 4.323, 5.625], [7.875, 2.575, 5.309], [10.423, 0.564, 9.401], [4.828, 2.388, 9.656]], "Si": [[5.895, 2.931, 2.651], [10.587, 4.193, 1.359], [5.113, 3.501, 10.812], [6.312, 7.968, 0.299], [9.46, 6.951, 8.511]]}}, "structure_relaxed_by_dft": {"cubic_cell_side_angstrom": 10.809, "positions_angstrom": {"Al": [[3.93, 0.114, 10.569], [5.708, 8.566, 5.441], [10.228, 0.002, 0.254], [1.554, 6.486, 9.065], [9.208, 1.546, 5.399], [9.526, 1.586, 8.323]], "Hf": [[8.684, 7.095, 1.463], [2.442, 8.876, 5.756], [1.455, 5.995, 4.31], [1.589, 1.616, 5.341], [3.49, 1.891, 8.005], [10.658, 9.476, 3.89], [4.128, 8.615, 8.603], [6.473, 3.659, 6.211], [8.593, 6.676, 5.204], [6.306, 1.018, 8.821], [5.309, 5.732, 4.015], [10.713, 4.412, 6.674], [8.079, 9.509, 6.829], [6.795, 10.588, 1.476], [3.133, 5.294, 6.916], [5.125, 0.725, 5.004], [3.937, 9.331, 2.657], [1.299, 8.161, 1.234], [9.249, 1.933, 2.245], [8.249, 4.034, 9.572], [1.481, 10.521, 9.086], [2.142, 1.81, 1.532], [2.885, 5.603, 1.362]], "O": [[6.79, 10.1, 8.206], [10.366, 5.53, 4.941], [9.131, 0.571, 6.881], [7.187, 1.978, 2.237], [7.096, 7.764, 6.144], [5.174, 7.77, 3.958], [6.132, 4.506, 2.694], [5.66, 1.796, 6.993], [6.498, 10.174, 5.526], [3.416, 5.301, 3.308], [5.614, 10.734, 3.093], [9.271, 8.8, 5.182], [3.011, 9.369, 10.186], [3.436, 0.201, 1.492], [1.76, 6.555, 10.765], [3.163, 6.822, 8.371], [0.527, 9.527, 10.711], [4.732, 2.692, 1.458], [9.408, 6.03, 7.146], [7.115, 4.167, 7.944], [0.138, 7.408, 8.873], [8.037, 1.854, 9.234], [9.819, 3.325, 8.187], [4.423, 8.625, 6.63], [1.793, 9.378, 2.766], [0.868, 7.944, 4.767], [10.0, 5.662, 1.137], [6.677, 3.818, 10.756], [2.08, 9.246, 7.66], [1.096, 10.505, 5.214], [1.247, 5.15, 7.965], [5.376, 2.509, 4.133], [10.179, 8.533, 2.095], [8.217, 6.977, 3.3], [1.431, 3.88, 1.135], [9.584, 0.667, 3.875], [1.583, 1.267, 7.624], [1.188, 6.4, 2.425], [3.742, 10.0, 4.615], [5.614, 7.93, 9.681], [10.257, 3.54, 2.814], [0.288, 1.081, 1.414], [2.109, 1.911, 3.454], [9.585, 3.225, 0.423], [6.77, 6.575, 0.952], [4.106, 4.743, 0.048], [3.639, 3.787, 7.983], [10.632, 2.542, 5.716], [2.855, 6.849, 5.546], [8.753, 6.018, 9.66], [4.247, 0.028, 8.667], [2.484, 1.212, 10.165], [5.453, 8.962, 1.3], [8.725, 0.318, 1.047], [4.778, 4.854, 5.758], [7.729, 8.83, 0.544], [7.139, 5.287, 5.104], [3.333, 7.607, 1.681], [3.47, 1.506, 5.96], [8.757, 8.368, 8.241], [5.754, 0.327, 10.748], [1.79, 4.314, 5.633], [7.855, 2.568, 5.311], [10.425, 0.563, 9.399], [4.825, 2.37, 9.652]], "Si": [[5.888, 2.922, 2.647], [10.589, 4.19, 1.345], [5.108, 3.493, 10.802], [6.302, 7.957, 0.31], [9.449, 6.958, 8.523]]}}, "run_times": ["melt and quench on the learned potential PET-MAD-S 1.6 (with VASP's single points, to correct its pressure), 6 runs (96 to 102 atoms): 7,117 to 7,586 s each on 4 vCPUs (AMD EPYC).", "r²SCAN+rVV10 relaxation in VASP, 6 runs (96 to 102 atoms): 262 to 617 s each on 16 vCPUs (AMD EPYC, Intel Xeon).", "r²SCAN response to a field in VASP, 4 runs (96 to 102 atoms): 1,375 to 2,341 s each on 16 vCPUs (AMD EPYC).", "r²SCAN+rVV10 force constants in VASP, 4 runs (96 to 102 atoms): 711 to 1,294 s each on 16 vCPUs (AMD EPYC).", "r²SCAN+rVV10 elastic constants in VASP, 6 runs (96 to 102 atoms): 1,324 to 2,202 s each on 16 vCPUs (AMD EPYC, Intel Xeon).", "HSE06 levels in VASP, 4 runs (96 to 102 atoms): 158 to 282 s each on 16 vCPUs (AMD EPYC).", "r²SCAN optical spectrum in VASP, 4 runs (96 to 102 atoms): 450 to 1,132 s each on 16 vCPUs (AMD EPYC, Intel Xeon)."]}